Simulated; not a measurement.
{"formula": "BaMg2P2", "space_group": "P-3m1", "property": "point defect", "of": {"defect": "Ba vacancy"}, "method": {"name": "r²SCAN+rVV10 supercell at one k-point, searched from several starting structures in PBEsol, corrected for its size, and set against HSE06's band edges", "program": "VASP 6.6.1, with our DFT code for the band edges and the permittivity, and pydefect 0.10.1 for the correction", "known_error": "This sort of defect wasn't checked systematically, but donors' levels deeper than 0.1 eV were 0.4 eV from measured ones on average, and anion vacancies' 0.6 eV, and localised holes were up to 0.8 eV too deep; formation energies were 0.5 eV off for Schottky and Frenkel pairs, nearly all in halides, and a like calculation of neutral oxygen vacancies was 0.8 eV off."}, "notes": ["Charges from +4 to −2 were calculated, in a supercell of 50 atoms whose images lie 10.7 Å apart. There, at one mean-value k-point, away from Γ, VASP relaxed 21 defect structures with PBEsol, and then, with r²SCAN+rVV10, the best at each charge that the defect held. A relaxation stops, often at its first step in the second functional, once it is predicted to gain under 4 meV more in the first or 8 meV in the second, and that gain is counted. One that runs out of steps may have up to 50 meV left. The size correction (after Kumagai and Oba) uses a static permittivity of 13.3 to 15.6 by axis.", "At a charge of 0 or above, the vacancy's holes can bond the anions around it in many ways. So further starting structures brought those anions together, or moved one towards the empty site. The most promising new structures, if any, were also relaxed in r²SCAN+rVV10, and count where it finds them clearly lower. A still lower one isn't ruled out.", "Only the nearest neighbours are listed, so longer bonds may be left out.", "The remaining notes are on the crystal's structure and ground state.", "The gap in r²SCAN+rVV10 is typically 20 to 30% too narrow, by our tests."], "caution": "Some of these results are doubtful; see the notes after them.", "values": {"host_band_gap_eV": 1.79, "stable_charges": null, "transition_levels": [{"charges": "0/-1", "above_valence_band_eV": null, "below_conduction_band_eV": null}, {"charges": "-1/-2", "above_valence_band_eV": 0.6, "below_conduction_band_eV": 1.19}], "formation_energy_with_fermi_level_at_valence_band_top_eV": {"0": null, "-1": 3.02, "-2": 3.62}, "formation_energy_with_fermi_level_in_mid_gap_eV": 1.83, "growth_for_these_energies": {"favours_the_defect": "most", "chemical_potentials_from_elements_at_0_K_eV": {"Ba": -2.83}, "in_equilibrium_with": ["solid Mg₃P₂ from the Materials Project", "solid MgP₄ from the Materials Project"]}, "opposite_growth": {"chemical_potentials_from_elements_at_0_K_eV": {"Ba": -0.43}, "in_equilibrium_with": ["solid Ba₂MgP₂ from our own calculations", "solid Ba₂Mg₁₇ from the Materials Project"], "adds_to_formation_energy_eV": 2.4}, "unpaired_electrons": {"-1": 1, "-2": 0}, "capture_of_a_carrier": {"charge_before": -1, "captures": "electron", "zero_phonon_line_eV": 1.19, "relaxation_energy_eV": 0.35, "mean_phonon_energy_meV": 30, "huang_rhys_factor": 11.8, "classical_barrier_to_nonradiative_capture_eV": 0.49, "emission_peak_if_radiative_eV": 0.83, "emission_width_at_300_K_eV": 0.34}}, "structure": {"cell": {"a": 4.354, "c": 7.581}, "sites": [["Ba", "1a", 0, 0, 0], ["Mg", "2d", "1/3", "2/3", 0.3772], ["P", "2d", "1/3", "2/3", 0.7231]], "relaxed_in": "r²SCAN+rVV10", "starting_structure": "a calculated one from the Materials Project"}, "ground_state": {"method": "r²SCAN+rVV10", "program": "our DFT code", "energy_above_hull_meV_per_atom": 0, "magnetic_order": "none"}, "notes_on_the_results": {"notes": ["Aligned by the mean electrostatic potential, HSE06's valence-band top lies 0.28 eV below r²SCAN+rVV10's, and its conduction-band bottom 0.11 eV above r²SCAN+rVV10's, whose gap is 1.40 eV with the supercell's settings. Unless it is said below, a deep level stays put while those edges move, so its depth changes by that edge's shift.", "The level (0/−1) isn't given: a further hole may well be held like the one before it, but this method can't show how deeply. At the level (−1/−2) the hole is localised on a pair of P that were 4.14 Å apart, though it is at the point of spreading. Its energy is taken from the orbital that it empties, in the distorted cell with that orbital filled, since r²SCAN would spread it out, and moves with the valence-band top from r²SCAN to HSE06.", "At a charge of −2, its 6 nearest P (at first 3.27 Å away) move about 0.05 Å outwards, and its 6 nearest Mg (at first 3.81 Å away) move about 0.1 Å inwards. At a charge of +2, one P atom nearby moves 2.7 Å towards the site, and then has 2 P at 2.28 to 2.31 Å. At a charge of −1 the defect has the localised hole. It is shared by two P, which close from 4.14 to 3.93 Å and hold 33% of its orbital each.", "At a charge of +4 it or the atoms near it can rearrange, but the best such structure that was found misses being stable by 0.33 eV where it comes nearest: one P atom nearby moves 3.7 Å, into the empty site, and then has 3 P at 2.36 to 2.40 Å.", "At a charge of −1 the defect can capture an electron from the conduction-band bottom, which frees 1.19 eV. The atoms then move, by 1.9 amu^½ Å in mass-weighted distance, and give 0.35 eV to phonons, so the emission peaks at 0.83 eV. Of that relaxation, 0.14 eV is the correction for the cell's size, mostly for the ions' polarisation beyond it. The motion and its forces are only those within the cell. By the forces that set off that motion, the phonons' mean energy is 30 meV, and so the Huang–Rhys factor is 12. That makes the band 0.24 eV wide at half its height in the cold, and 0.34 eV at 300 K. The two states' parabolas cross 0.49 eV up, which is the classical barrier to capture without light. Any error in HSE06's gap passes into these energies. Stiff modes rule the phonons' mean energy, so the Huang–Rhys factor is a lower bound. In our tests in GaN, this method's emission peaks were 0.15 to 0.9 eV too low.", "These further numbers aren't settled. States at a charge of +3 and 0 aren't counted, since this method can't put a further, loosely held hole on the same footing as the trapped first one. If they are counted, then by r²SCAN+rVV10's own states, at +4, +3, +2, +1, 0, −1 and −2, without the trapped one, (+3/+2) lies 0.13 eV above the valence-band top, the metastable (0/−1) lies 0.25 eV above the valence-band top and (+2/−2) lies 0.26 eV above the valence-band top. A carrier in a wide orbital is counted from its band edge there, and moves with it from r²SCAN to HSE06. The energy of so spread a hole depends on the cell. At its one k-point, the perfect crystal's highest filled level lies 0.26 eV below the valence-band top.", "Whether a charge more positive than 0 is stable isn't known, since that turns on an energy that this method can't give.", "These numbers aren't settled, and are only for information. The charges that came out stable are +2, −1 and −2. With the Fermi level at the valence-band top, the formation energy came out at 2.90 eV at a charge of +4, 2.58 eV at +2 and 2.97 eV or less at 0. A bound isn't a run's energy, but that of the next charge with a weakly bound carrier added. Counted from the valence-band top, the runs put the level (+2/−1) at 0.15 eV."]}, "run_times": {"this_property": ["Our DFT code, r²SCAN single point, 2 runs (5 atoms): 5 s (81 k-points) and 7 s (375 k-points) on 4 vCPUs (AMD EPYC).", "Our DFT code, r²SCAN single point with band energies, 4 runs (5 atoms): from 4 s (81 k-points, bands at 12 k-points) to 7 s (81 k-points, bands at 68 k-points) on 4 vCPUs (AMD EPYC), summing to 23 s.", "Our DFT code, HSE06 single point (5 atoms, 144 k-points): 18 s on 16 vCPUs (AMD EPYC).", "Our DFT code, r²SCAN DFPT Γ-point phonons, permittivity and Born charges with their ground state (5 atoms, 144 k-points, further k-points of its own for the field's response): 20 s on 16 vCPUs (AMD EPYC).", "pydefect, finite-size charge corrections, 32 runs: 2 to 5 s each on 4 vCPUs, summing to 73 s.", "Its runs, timed or not, include those on the perfect crystal, and any on an element, but not those behind its hull of competing phases."]}}